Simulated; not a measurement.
{"formula": "AcScF6", "space_group": "R-3", "property": "point defect", "of": {"defect": "interstitial F"}, "method": {"name": "HSE06 supercell at one k-point, with the atoms held where r²SCAN left them after a search in PBEsol, and corrected for its size", "program": "VASP 6.6.1, with our DFT code for the band gap and the permittivities, and pydefect 0.10.1 for the correction", "known_error": "This sort of defect wasn't checked systematically, but donors' levels deeper than 0.1 eV were 0.3 eV from measured ones on average, and anion vacancies' 0.5 eV."}, "notes": ["Charges from +1 to −1 were calculated, in a supercell of 48 atoms whose images lie 10.6 Å apart. There, at one mean-value k-point, away from Γ, VASP relaxed eleven defect structures with PBEsol, and then, with r²SCAN, the best at each charge that the defect held. A relaxation stops, often at its first step in the second functional, once it is predicted to gain under 4 meV more in the first or 8 meV in the second, and that gain is counted. One that runs out of steps may have up to 50 meV left. The size correction (after Kumagai and Oba) uses a static permittivity of 6.7 to 7.2 by axis.", "Each charge's spin was chosen at a k-point that splits degenerate levels, and in PBEsol unless another came close there, so a higher one may be the true one. Only its likeliest places were calculated, so a lower one may have been missed. Only the nearest neighbours are listed, so longer bonds may be left out.", "The remaining notes are on the crystal's structure and ground state.", "The gap of a halide in r²SCAN is typically 25 to 35% too narrow, by our tests."], "caution": "Some of these results are doubtful; see the notes after them.", "values": {"host_band_gap_eV": 9.04, "stable_charges": [1, 0, -1], "transition_levels": [{"charges": "+1/0", "above_valence_band_eV": 0.95, "below_conduction_band_eV": 8.08}, {"charges": "0/-1", "above_valence_band_eV": 2.35, "below_conduction_band_eV": 6.69}]}, "structure": {"cell": {"a": 6.074, "c": 15.434}, "sites": [["Sc", "3a", 0, 0, 0], ["Ac", "3b", 0, 0, 0.5], ["F", "18f", 0.0327, 0.4415, 0.7424]], "relaxed_in": "r²SCAN", "starting_structure": "a calculated one from the Alexandria database"}, "ground_state": {"method": "r²SCAN", "program": "our DFT code", "energy_above_hull_meV_per_atom": 115, "magnetic_order": "none"}, "notes_on_the_results": {"notes": ["VASP then ran HSE06 on three of the defect's structures and on the perfect cell, with the atoms held. Those are the states that were stable in r²SCAN or might become so, and the hybrid hasn't tested any other charge. The valence-band top is the perfect cell's highest level, moved by r²SCAN's step from its k-point to the true top, and the gap of 9.0 eV is HSE06's by our DFT code. These values leave out spin–orbit coupling, which narrows the ground state's gap by 0.09 eV.", "As the Fermi level rises through the gap, the defect's charge goes from +1 to 0, then −1. (+1/0) lies 0.95 eV above the valence-band top and 8.08 eV below the conduction-band bottom. (0/−1) lies 2.35 eV above the valence-band top and 6.69 eV below the conduction-band bottom.", "Counting from the valence-band top, the study from r²SCAN's energies, in the same gap, has (+1/0) at 1.19 eV; (0/−1) at 2.34 eV.", "At a charge of −1, it has 1 Sc at 2.22 Å, 2 F at 2.51 Å and 2 Ac at 2.70 to 2.78 Å, and one F atom has moved 1.2 Å away from it. At a charge of 0, with one unpaired electron and 97% of the atoms' spin on two F, it has 1 F at 1.92 Å and 1 Sc at 2.32 Å, and one F atom has moved 1.1 Å away from it. At a charge of +1, it has 2 F at 1.71 Å.", "At a charge of +1 at least one starting structure didn't settle, or rearranged the whole cell, and is left out.", "In the study in r²SCAN, the last hole at a charge of +1 is bound hardly more deeply, if at all, than one that traps itself in the perfect crystal, which gains 2.25 eV with its self-interaction avoided. So it may belong or pass to the host, and that charge may not be stable. HSE06 often makes so wide a gap too narrow, by a few tenths of an eV or, in the widest, by over 2 eV, so levels may lie further from one edge or both than is given, and one just inside the true gap may be missed."]}, "run_times": {"this_property": ["Our DFT code, r²SCAN single point (8 atoms, 4×4×4 k-mesh): 4 s on 4 vCPUs (AMD EPYC).", "Our DFT code, HSE06 single point with band energies (8 atoms, 3×3×3 k-mesh, bands at 4 k-points): 77 s on 16 vCPUs (Intel Xeon).", "Our DFT code, r²SCAN single point with band energies (8 atoms, 5×5×5 k-mesh, bands at 4 k-points): 10 s on 4 vCPUs (AMD EPYC).", "Our DFT code, r²SCAN DFPT Γ-point phonons, permittivity and Born charges with their ground state (8 atoms, 4×4×4 k-mesh): 92 s on 16 vCPUs (Intel Xeon).", "pydefect, finite-size charge corrections, 13 runs: 1 to 3 s each on 4 vCPUs, summing to 26 s.", "Its runs, timed or not, include those on the perfect crystal, and the semilocal search for the defect's structures."]}}